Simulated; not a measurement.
{"formula": "Cs3Co(NO2)6", "space_group": "Fm-3", "property": "surface energy and band edges", "of": {"face": "(1 1 1)", "terminations": ["3 O, with Cs at 0.48 Å beneath it as cut", "Cs, with 3 O at 1.14 Å beneath it as cut"]}, "method": {"name": "r²SCAN+U (U = 2.3 eV on Co) on a slab", "program": "dft"}, "notes": ["The cut breaks 22.0 Cs–O (3.23 to 3.31 Å) bonds per nm², for the two new faces together.", "The slab's two sides differ, so its energy and stress are their means, and any pair of numbers is in the order of the terminations.", "With a U, the d or f electrons at a face may have several states, and no other was sought.", "The slab is bare and stoichiometric. A learned potential (PET-OMat) chose its cut.", "The remaining notes are on the crystal's structure and ground state.", "In a compound of low-spin Fe, Co or Ni without moments, the gap in r²SCAN+U can be too wide as well as too narrow."], "caution": "Some of these results are doubtful; see the notes after them.", "structure": {"cell": {"a": 11.222}, "sites": [["Cs", "4a", 0, 0, 0], ["Cs", "8c", 0.25, 0.25, 0.25], ["Co", "4b", 0.5, 0.5, 0.5], ["N", "24e", 0.3262, 0, 0], ["O", "48h", 0, 0.0953, 0.2712]], "relaxed_in": "r²SCAN+U (U = 2.3 eV on Co)", "starting_structure": "a calculated one from the Materials Cloud three-dimensional crystals database, as copied in the data set Massive Atomic Diversity", "slab": {"atoms": 66, "thickness_A": 19.4, "surface_cell": {"a": 7.94, "b": 7.94, "gamma": 120.0}}}, "values": {"mean_surface_energy_J_per_m2": null, "ionisation_energy_eV": null, "electron_affinity_eV": null}, "ground_state": {"method": "r²SCAN+U", "program": "dft", "energy_above_hull_meV_per_atom": 93, "magnetic_order": "none"}, "notes_on_the_results": {"notes": ["Those differ slightly, which adds to the error of any difference between the runs, and can by itself fail a check.", "As cut, the slab has an electric field inside, from a polar cut or from charge that passes between its sides, and it wasn't relaxed. Another termination of this face needn't have one. Such a field tilts a slab's levels, and makes its energy depend on its thickness. So its figures are unreliable, and none is given as a value."], "on_the_method": {"known_error": "None applies, since it gives no value."}}, "run_times": {"this_property": ["The learned potential PET-OMat, first guess at the structure, which DFT may not use (22 atoms): 12 s on 4 vCPUs (AMD EPYC).", "The learned potential PET-OMat, screening and relaxations of candidate slabs, 4 runs: from 3.7 min (at most 128 atoms, 1 face) to 8.4 min (at most 128 atoms, 8 faces) on 16 vCPUs, summing to 25 min.", "r²SCAN+U relaxation in a fixed cell, 6 runs (cell with vacuum): from 29 s (66 atoms, 9 k-points, 5 steps) to 82 s (132 atoms, 6 k-points, 5 steps) on 16 vCPUs, summing to 5.5 min.", "r²SCAN+U single point, 10 runs: from 12 s (44 atoms, 24 k-points) to 58 s (22 atoms, 539 k-points) on 16 vCPUs, summing to 4.9 min.", "r²SCAN+U single point, 4 runs: from 18 s (22 atoms, 45 k-points) to 38 s (44 atoms, 4 k-points, cell with vacuum) on 4 vCPUs (Intel Xeon), summing to 96 s.", "r²SCAN+U single point with band energies, 3 runs (cell with vacuum): from 47 s (66 atoms, 9 k-points, bands at 20 k-points) to 2.1 min (132 atoms, 6 k-points, bands at 17 k-points) on 16 vCPUs (AMD EPYC), summing to 4.3 min.", "r²SCAN+U single point with band energies, 2 runs (22 atoms, bands at 1 k-point): 7 s (16 k-points) and 8 s (3×3×3 k-mesh) on 4 vCPUs (Intel Xeon).", "HSE06 single point with band energies (22 atoms, 16 k-points, bands at 1 k-point): 8 s on 16 vCPUs (Intel Xeon).", "HSE06 single point, 3 runs (cell with vacuum): from 84 s (88 atoms, 2 k-points) to 2.0 min (44 atoms, 4 k-points) on 16 vCPUs, summing to 4.8 min.", "r²SCAN+U single point, 2 runs (66 atoms, cell with vacuum): 4.5 min (9 k-points) and 4.9 min (49 k-points) on 16 vCPUs (AMD EPYC).", "Together these used 15 vCPU-hours.", "These runs were for 4 cuts of its faces together."]}}